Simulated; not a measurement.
{"formula": "Ba3Ga2Sn4", "space_group": "C2/m", "property": "optical response and colour of a metal", "method": {"name": "r²SCAN", "program": "dft", "known_error": "In our tests on 21 metals, its reflectance near 633 nm missed the measured one by 4 percentage points in the median, but by 19 to 28 in copper, TiN and AuAl₂, and in an earlier test by 38 in VN."}, "notes": ["The spectrum is that of independent particles, without local fields or spin–orbit coupling. The free electrons' damping isn't calculated, but taken as 0.1 eV. The transitions between bands are smeared by 0.1 eV, and their lifetimes, which would smooth peaks and dips, are left out.", "A reflectance is a flat surface's at normal incidence, and the colour is that of its mirror reflection in daylight. They and ε are means over polarisations. The film is free-standing and has that mean ε, and the sunlight is AM1.5G. The sphere is far smaller than the wavelength, and a value for a range is a mean over photon energy.", "The lowest plasmon is taken as the first energy at which ε₁ rises through zero with an ε₂ under 2, or under 5 if that zero is sharp. The strongest peak of energy loss can lie far higher. Over 8 eV ε₁ often grazes zero, so the plasmon can be many eV wide, and another zero could have counted. Its energy hasn't been tested against measurement."], "structure": {"cell": {"a": 13.416, "b": 4.627, "c": 9.648, "beta": 92.91}, "sites": [["Ba", "2a", 0, 0, 0], ["Ba", "4i", 0.339, 0, 0.3378], ["Ga", "4i", 0.4233, 0, 0.7551], ["Sn", "4i", 0.0775, 0, 0.3982], ["Sn", "4i", 0.2584, 0, 0.9109]], "relaxed_in": "r²SCAN", "starting_structure": "a calculated one from the Alexandria database"}, "values": {"unscreened_plasma_energy_of_free_electrons_eV": 2.98, "least_unscreened_plasma_energy_over_polarisations_eV": 2.65, "polarisation_of_plasmon_and_onset": "in the direction in which the crystal conducts best", "lowest_plasmon_eV": 10.81, "interband_onset_eV": null, "reflectance_percent": {"450 nm": 46, "550 nm": 43, "633 nm": 43, "650 nm": 43}, "permittivity_at_633_nm": {"ε1": 8.9, "ε2": 16}, "interband_ε2": {"0.5 eV": 15, "0.75 eV": 9.6, "1 eV": 8.8, "1.25 eV": 8.6, "1.5 eV": 13, "2 eV": 16, "3 eV": 14, "5 eV": 7.3}, "colour_CIELAB": {"L*": 72, "a*": 0, "b*": -3, "C*": 3}, "sunlight_absorbed_by_an_opaque_piece_percent": 57, "daylight_through_a_10_nm_film_percent": 27, "width_of_hyperbolic_range_eV": 0.0, "absorption_of_a_small_sphere_in_water_um2_per_um3": {"400 to 700 nm": 12, "700 to 1350 nm": 5.9}, "mean_interband_ε2_from_800_to_2500_nm": 10}, "ground_state": {"method": "r²SCAN", "program": "dft", "energy_above_hull_meV_per_atom": 14, "magnetic_order": "none"}, "notes_on_the_results": {"notes": ["The free electrons' plasma energy is 2.98 eV (3.1 at 18° from a, 3.1 along b and 2.6 at 15° from c). The plasmon is given for light polarised in the direction in which the crystal conducts best. That polarisation's ε₁ first rises through zero at 0.99 eV, but with an ε₂ of 6.0 that is too damped to count as a plasmon. The lowest zero that is sharp, or has little loss, is the plasmon at 10.81 eV.", "Up to 8 eV, the mean ε₂ of the transitions between bands has a local peak of 17 at 2.4 eV. For light polarised in the direction in which the crystal conducts best, the ε₂ of the transitions between bands is already over 1 at 0.3 eV, the lowest energy that is looked at, so no onset is given. A clear window, in which it stays under 1 just above the plasmon, is looked for only where the plasmon lies under 5 eV.", "At 633 nm, by axis, ε is 7.0 + 7.8i at 40° from a, 8.9 + 20i at 37° from c and 11 + 20i along b. Depending on the polarisation, the reflectance runs from 32 to 49%, a contrast of 18 points by the unrounded values.", "Between 0.5 and 5 eV, a small sphere of it in water absorbs with its most prominent peak at 0.98 eV, where its cross-section for each volume is 8.4 μm² per μm³ and ε is −1.5 + 5.7i for the polarisation that absorbs most. By 5 eV that cross-section has risen further, to 79. The sphere's plasmon needs ε₁ near −3.5 and a small ε₂.", "From 2.76 eV to 4.78 eV, ε₁ is negative for one polarisation and positive for another, and that is the widest of several such stretches. But to count as hyperbolic it has to be larger in size than ε₂ in both, and no such range is 0.05 eV wide. Within that stretch it comes nearest at 3.81 eV, where ε is −6.5 + 12i along b and 6.0 + 11i at 36° from a."]}, "run_times": {"this_property": ["r²SCAN single point with independent-particle optics (9 atoms, 240 k-points, 152 bands, k·p interpolation between the k-points): 40 s on 16 vCPUs (AMD EPYC)."]}}